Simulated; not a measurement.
{"fragment": "AlF", "formula": "AlF", "face": "γ-TiAl(110)", "about": "Part of a network of reactions for the thermal atomic layer deposition of TiAl on itself. The slab was cut from the crystal at rev-vdW-DF2's lattice (a = 2.808, c = 4.064 Å), and is 8.4 Å thick, with its lowest 57% of atoms held and Al outermost. Its indices are those of the usual four-atom cell, whose a is √2 times that one. In rev-vdW-DF2 it had the lowest surface energy, by only 1 to 3%, of 8 endings of 5 low-index faces that aren't polar, each in its smallest cell, at chemical potentials midway between those of the film's equilibria with its two neighbouring solids. In rev-vdW-DF2's tests of this slab with Cl, CO and an adatom, a finer k-mesh than the energies' moved an energy of adsorption by up to 0.02 eV (1.3%), a wider cell (where the site was the same) by 0.02 eV (1.4%), and more held layers by 0.09 eV (6.0%), where the percentages are of those energies' mean size. The film is taken to be this form of the crystal, though it may grow in another, or be amorphous. The clean slab has no moment in rev-vdW-DF2, but r²SCAN+rVV10 has a magnetic state that is 5 meV an atom lower, which isn't used.", "method": "Plane-wave PAW DFT. rev-vdW-DF2 made the structures and vibrations, from starts that learned potentials proposed, and r²SCAN+rVV10, optB88-vdW and RPBE are single points on those structures. optB88-vdW is close kin to rev-vdW-DF2, so their agreement shows little, and RPBE has no dispersion, so it binds large fragments too weakly. A star marks what is adsorbed. Each fragment is alone in its cell on a clean face, where a film that grows is crowded and rough. Energies are electronic, with no zero-point energy unless they say so. The slab is Al48Ti36, with its lowest 48 atoms held, in a cell of 1.37 nm² by 25 Å, with a dipole correction. Its k-mesh is 2×2 shifted for structures and 3×3 for energies, which are extrapolated from a Gaussian smearing of 0.2 eV. Each energy had a search for lower electronic states. rev-vdW-DF2's also tested for a magnet, and the other methods have spin only where it found one. Free molecules and solids were relaxed in rev-vdW-DF2 too, in cells and meshes of their own, and each method has one cutoff for them and the slab. Atoms count as bonded within 1.22 times the sum of their covalent radii plus 0.1 Å, and hollows of different stacking aren't told apart. Wavenumbers are with the slab held still, so by the reduced mass the stretch of a bond to one of its atoms is too low, by up to about half where that atom is much the lighter.", "search": "The learned potential PET-MAD relaxed 40 starts, which were made by docking it at random sites. It then tried 16 changes to the lowest. Another learned potential relaxed 48 more starts. DFT relaxed 2 of the proposed structures.", "known_errors": ["Against 9 binding energies of H, O and small molecules on Ru, Rh and Ir, derived from measurements, the mean absolute error was 0.33 eV (29% of the mean size) in rev-vdW-DF2, 0.49 (43%) in r²SCAN+rVV10, 0.33 (29%) in optB88-vdW and 0.29 (25%) in RPBE. In rev-vdW-DF2, all of them were too strong. RPBE's error is mostly that of NH₃ and two alkanes, which it binds too weakly or not at all. In rev-vdW-DF2, 7 differences between them of over 0.2 eV (0.61 on average) were 25% off, and 100% had the right sign. So rev-vdW-DF2 missed our pass mark (0.2 eV and 25%, with differences under 50% off and 85% right in sign). Trends between faces are barely tested. No measured case had a halogen, a precursor or a large ligand, or was on Mo or a compound.", "In all 26 whole reactions that were checked against tabulated enthalpies (of metal halides, carbonyls and RuO₄), all four methods put the way from the gaseous precursor to the film too far uphill, by a mean 1.6 to 1.9 eV a molecule (47% to 57% of the mean size). Their spread doesn't show this error, and how it's shared among the steps is unknown.", "A random 75 early fragments were searched again, about three times as hard and from another seed. In rev-vdW-DF2 that found a state over 0.1 eV lower (3% of a mean formation energy) in 6 of them, by at most 0.8 eV. The larger ones among them had had about 50 to 65 starts on PET-MAD, where later ones have 112."], "first_starts_that_became_something_else_on_PET-MAD": {"Al* + F*": 2}, "adsorption_energy_eV": {"reaction": "AlF(g) → AlF*", "rev-vdW-DF2": -2.1, "r²SCAN+rVV10": -2.62, "optB88-vdW": -2.02, "RPBE": -1.89, "range": "0.73 eV, 34% of their mean size (0.60 eV without RPBE)", "signs": "agree"}, "formation_energy_eV": {"reaction": "Al(solid) + HF(g) → AlF* + 0.5 H2(g)", "rev-vdW-DF2": -2.05, "r²SCAN+rVV10": -2.17, "optB88-vdW": -2.18, "RPBE": -1.83, "range": "0.35 eV, 17% of their mean size (0.13 eV without RPBE)", "signs": "agree"}, "desorption": {"about": "Whole, by detailed balance with an ideal gas, assuming that every collision sticks with no barrier, on 15 sites a nm². It may react sooner. The adsorbate's atoms vibrate harmonically on a rigid slab, with imaginary modes and those under 50 cm⁻¹ raised to that, which understates the entropy of what is loosely bound.", "°C": [200, 300, 400], "rev-vdW-DF2_zero_point_change_on_adsorbing_eV": 0.04, "free_energy_of_adsorption_at_10_Pa_eV": {"rev-vdW-DF2": [-0.96, -0.73, -0.51], "r²SCAN+rVV10": [-1.47, -1.25, -1.02], "optB88-vdW": [-0.88, -0.65, -0.43], "RPBE": [-0.74, -0.51, -0.29]}, "log10_rate_constant_per_s": {"rev-vdW-DF2": [-6.1, -2.4, 0.2], "r²SCAN+rVV10": [-11.6, -6.9, -3.7], "optB88-vdW": [-5.3, -1.7, 0.8], "RPBE": [-3.8, -0.5, 1.8], "range": [7.8, 6.4, 5.5], "range_without_RPBE": [6.3, 5.2, 4.5]}}, "in_rev-vdW-DF2": {"bonded": "Al to 4 Al and 1 Ti", "bonds_to_the_slab_Å": {"Al1–Ti(s)": [2.54], "Al1–Al(s)": [2.84, 2.84, 2.85, 2.85]}, "own_bonds_Å": {"Al1–F2": 1.67}, "bader_charge_e": -0.29, "bader_charges_e": {"Al1": 0.6, "F2": -0.88}, "work_function_eV": {"clean": 4.29, "with_it": 4.63}, "d_band_centre_of_the_bonded_atoms_when_clean_eV": 1.13, "largest_move_of_a_slab_atom_Å": 0.14, "wavenumbers_cm-1": "54 84 129 190 208 794", "structure_Å": "Al1 0.00 0.00 1.18; F2 0.01 -0.01 2.86; Ti(s) 0.01 0.01 -1.35; Al(s) 2.17 -1.39 -0.02; Al(s) -2.16 -1.39 -0.02; Al(s) 2.16 1.41 -0.02; Al(s) -2.16 1.40 -0.02"}, "run_times": ["a search for a fragment's poses with the learned potential PET-MAD (86 atoms): 142 s on 16 vCPUs (AMD EPYC).", "relaxations with a learned potential, and not DFT (86 atoms): 13 s on one shared H100.", "rev-vdW-DF2 relaxation of a slab, 3 runs (84 to 86 atoms): 24 to 255 s each on 16 vCPUs (AMD EPYC, Intel Xeon).", "rev-vdW-DF2 single point on a slab, with a search for lower electronic states, 3 runs (84 to 86 atoms): 22 to 487 s each on 16 vCPUs (AMD EPYC, Intel Xeon).", "r²SCAN+rVV10 single point on a slab, with a search for lower electronic states, 2 runs (84 to 86 atoms): 85 to 110 s each on 16 vCPUs (AMD EPYC).", "optB88-vdW single point on a slab, with a search for lower electronic states, 2 runs (84 to 86 atoms): 35 to 39 s each on 16 vCPUs (AMD EPYC).", "RPBE single point on a slab, with a search for lower electronic states, 2 runs (84 to 86 atoms): 26 to 29 s each on 16 vCPUs (AMD EPYC).", "rev-vdW-DF2 force constants of an adsorbate by finite differences in the DFT code (86 atoms): 123 s on 16 vCPUs (AMD EPYC)."]}